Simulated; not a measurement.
{"material": "amorphous SiO₂/largely crystalline HfO₂ with an oxide layer of 75% Be and 25% Ti", "family": "dipole layers between amorphous silica and largely crystalline hafnia", "design": {"dopant": "Ti", "codopant": "Be", "share": 75}, "added_cations_1e14_per_cm2": {"Be": 5.44, "Ti": 1.81}, "method": "Learned potentials made this structure. NEP89 quenched the two films, and PET-MAD relaxed them, and then, with every mass set to 25 u, melted the middle of the stack at 5000 K, held it at 3200 K for 4.5 ps, cooled it to 1400 K in 9 ps and then to 100 K, and relaxed it. r²SCAN at 500 eV (PAW, Γ point, dipole correction) then relaxed it for up to 12 steps, towards 0.12 eV/Å. Atoms tagged 0 stayed where the potentials put them, and those tagged 2 moved as one body. The undoped stacks' and crystalline oxides' values were calculated beforehand in the DFT code, with the same PAW files. A threshold shift is the vacuum step of a blank, which is the same stack with a layer of HfO₂, less this stack's.", "check_against_measurements": "This method missed its check: for six elements, differences between mean shifts were 0.32 V off, where 0.25 was allowed and predicting no change gives 0.44. That supports a large change's direction, and not its size. The other quantities are unchecked. No measured shift was compared for Be. Measured with Ti alone, in other stacks: about +0.25 V for 1 nm of its oxide (Maeng et al., Applied Physics Letters 96, 082905, 2010).", "limits": "There is no silicon channel, gate metal or fixed charge, and the layer was put at the interface by hand. The potentials have no explicit long-range electrostatics. PET-MAD's energies favour large dipoles more than r²SCAN's do, so it probably exaggerates differences between layers. The slab's free faces can set its gap. The melt's height is fixed by an assumed volume for each oxide, which the added thickness mostly repeats.", "note": "This is one small glass. Its step scatters from glass to glass by 0.6 to 1.2 V, depending on the layer, so only the mean of many is a prediction. A state's shares are as the DFT code divides it among the atoms, and another division would give other shares.", "zero_of_the_shifts": "The blank only adds HfO₂ to HfO₂, which should shift nothing, yet its vacuum step lies 0.26 ± 0.05 V from that of the stack with no layer, for an unknown cause. So the zero of these shifts is unsure by about that much, and those from the blank were mostly more negative than the measured ones.", "threshold_shift_of_all_cells_V": {"mean": 0.125, "standard_error": 0.074, "cells": 128, "mean_from_the_stack_with_no_layer": 0.389}, "r2SCAN": {"vacuum_step_hafnia_less_silica_eV": -1.473, "slab_gap_eV": 3.438, "highest_filled_state_shares": {"O": 0.92, "Si": 0.01, "Hf": 0.01, "Be": 0.06, "Ti": 0.0}, "lowest_empty_state_shares": {"O": 0.23, "Si": 0.01, "Hf": 0.03, "Be": 0.0, "Ti": 0.73}, "threshold_shift_V": 0.497, "largest_force_left_eV_per_angstrom": 0.065, "dopants": {"Be": {"effective_coordination_number": 3.42, "oxygen_bond_angstrom": 1.592, "share_of_its_oxygens_on_Si": 0.73, "share_of_its_oxygens_on_Hf": 0.47}, "Ti": {"effective_coordination_number": 4.29, "oxygen_bond_angstrom": 1.847, "share_of_its_oxygens_on_Si": 0.44, "share_of_its_oxygens_on_Hf": 0.56}}, "Si_O_Si_bridges": 40, "oxygens_on_one_Si": 16, "O_O_bonds": 0}, "structure_from_the_learned_potentials": {"cell_angstrom": [10.5, 10.5, 28.0], "elements": "O O O O O O Si O Si Si Si O O O O O Si Si Si O O O O O O Si Si Si O O O Si O O O O Si O O O O Si O O O O Si Si O O Si Si O O Si O O O O O Si Si Si Si O O O Si O O O Si O O Hf O O Hf O Hf O O O Hf O Hf O O O O Hf O Hf Hf Hf Hf O O O O O O Hf O O O Hf O Hf O O O O Hf O O Hf Hf O O O Hf O O Hf O Hf O O O Hf Hf O O O Hf Hf O O O O Hf O O Be Be O Ti Ti O O Be O Be O O Be O O O Be O", "tags": "101110011011010001010010011000100001011110010000100011110011111001010101211122122221221112212111211211222111121122221212211221122111221221112221111111111111111111", "positions_angstrom": [[7.893, 2.43, 10.197], [5.072, 6.774, 6.618], [3.752, 7.618, 10.197], [7.465, 5.006, 11.199], [7.07, 6.902, 16.257], [7.881, 7.636, 6.281], [1.552, 8.604, 6.624], [5.906, 8.992, 10.689], [3.137, 6.136, 9.805], [4.148, 9.952, 6.456], [7.121, 8.32, 15.396], [1.909, 2.947, 14.142], [2.979, 3.093, 6.526], [3.212, 2.506, 11.947], [3.766, 5.393, 8.348], [9.77, 1.144, 8.713], [4.413, 2.364, 6.757], [4.306, 9.032, 10.913], [8.202, 1.289, 9.117], [3.479, 4.982, 10.895], [1.189, 4.68, 8.108], [5.832, 3.13, 6.449], [0.945, 1.198, 12.22], [2.469, 7.542, 7.488], [9.342, 5.638, 5.56], [9.876, 6.213, 14.075], [2.25, 1.787, 13.063], [9.357, 4.074, 6.007], [6.7, 7.83, 8.473], [0.802, 9.751, 7.487], [1.514, 6.382, 9.788], [0.252, 5.694, 8.968], [4.373, 0.968, 5.909], [9.897, 6.681, 7.968], [2.63, 5.498, 6.025], [8.17, 7.59, 10.565], [3.447, 0.871, 8.91], [8.963, 1.488, 15.048], [0.543, 9.991, 10.187], [5.534, 3.253, 10.886], [9.426, 6.371, 12.519], [7.42, 2.819, 6.729], [1.883, 1.278, 8.727], [3.043, 8.743, 14.748], [0.444, 3.66, 5.919], [4.423, 2.023, 8.346], [1.805, 4.212, 6.651], [0.62, 0.262, 8.727], [7.29, 0.2, 13.111], [3.784, 10.035, 8.049], [9.432, 7.019, 6.428], [6.34, 7.835, 6.895], [4.09, 9.011, 12.518], [9.692, 5.318, 10.108], [7.193, 8.685, 9.787], [9.056, 3.238, 17.187], [8.34, 2.939, 5.321], [7.462, 1.465, 7.662], [5.578, 8.871, 15.446], [3.702, 0.027, 10.364], [4.208, 3.764, 11.668], [8.655, 6.107, 11.097], [4.884, 5.35, 14.272], [3.541, 6.37, 7.074], [8.438, 3.956, 7.405], [7.84, 10.188, 9.538], [2.795, 9.296, 5.751], [7.108, 3.404, 11.281], [5.598, 9.187, 6.331], [1.422, 9.114, 12.624], [0.24, 7.899, 5.884], [0.504, 10.198, 11.785], [7.659, 3.218, 20.661], [3.53, 8.606, 19.006], [2.38, 6.638, 18.402], [1.082, 4.852, 18.918], [7.658, 10.219, 20.662], [3.82, 1.464, 21.158], [2.802, 0.527, 13.931], [1.155, 6.713, 22.253], [7.702, 1.466, 22.618], [10.187, 6.715, 20.859], [10.186, 3.215, 20.861], [7.627, 3.347, 18.579], [2.449, 4.964, 22.629], [1.155, 3.213, 22.254], [1.22, 8.466, 18.034], [3.402, 10.345, 16.848], [0.922, 10.289, 15.855], [7.702, 4.965, 22.616], [6.409, 3.212, 22.248], [4.127, 6.78, 17.298], [9.072, 4.964, 21.146], [2.266, 3.126, 18.542], [4.847, 4.772, 17.199], [7.78, 10.106, 18.477], [0.009, 1.464, 22.674], [3.633, 4.872, 18.928], [10.313, 7.764, 14.63], [5.262, 1.463, 22.679], [6.49, 5.226, 18.287], [8.094, 9.165, 16.414], [1.155, 10.212, 22.254], [0.008, 4.965, 22.675], [2.408, 6.717, 20.672], [5.921, 0.09, 17.749], [10.268, 4.94, 17.426], [8.878, 5.022, 19.03], [4.847, 1.475, 16.784], [10.185, 10.213, 20.862], [3.628, 5.06, 15.291], [3.538, 1.435, 19.029], [4.933, 10.213, 20.866], [6.409, 6.712, 22.247], [2.45, 1.467, 22.63], [5.262, 8.462, 22.679], [4.848, 8.71, 17.388], [9.072, 1.464, 21.146], [9.651, 9.586, 12.56], [2.407, 3.218, 20.671], [7.66, 6.717, 20.661], [7.78, 6.827, 18.417], [0.954, 3.382, 16.569], [2.45, 8.466, 22.628], [3.821, 8.463, 21.156], [8.9, 8.482, 19.069], [10.202, 8.726, 16.669], [5.262, 4.963, 22.679], [7.701, 8.465, 22.616], [3.529, 3.115, 16.934], [2.195, 10.297, 18.562], [10.271, 1.538, 16.488], [0.008, 8.462, 22.676], [4.933, 3.213, 20.866], [5.853, 1.627, 15.153], [6.409, 10.212, 22.248], [9.073, 8.463, 21.146], [1.532, 5.878, 16.704], [8.285, 1.491, 19.07], [9.523, 6.812, 17.247], [4.934, 6.712, 20.864], [3.82, 4.963, 21.158], [2.407, 10.22, 20.672], [5.916, 2.92, 17.683], [2.493, 10.069, 15.365], [2.832, 9.457, 13.332], [7.746, 8.25, 13.941], [7.38, 1.631, 14.073], [1.88, 4.427, 15.218], [9.632, 10.484, 17.589], [7.438, 2.953, 12.788], [4.442, 8.269, 14.134], [6.057, 4.813, 15.334], [8.149, 9.466, 13.095], [0.759, 5.362, 14.164], [6.394, 8.296, 18.548], [7.38, 5.628, 15.423], [5.018, 6.854, 13.878], [8.814, 5.417, 14.983], [4.748, 4.302, 13.082], [0.15, 8.666, 13.411], [1.074, 1.482, 18.322]]}, "structure_after_r2SCAN": {"cell_angstrom": [10.5, 10.5, 28.0], "elements": "O O O O O O Si O Si Si Si O O O O O Si Si Si O O O O O O Si Si Si O O O Si O O O O Si O O O O Si O O O O Si Si O O Si Si O O Si O O O O O Si Si Si Si O O O Si O O O Si O O Hf O O Hf O Hf O O O Hf O Hf O O O O Hf O Hf Hf Hf Hf O O O O O O Hf O O O Hf O Hf O O O O Hf O O Hf Hf O O O Hf O O Hf O Hf O O O Hf Hf O O O Hf Hf O O O O Hf O O Be Be O Ti Ti O O Be O Be O O Be O O O Be O", "tags": "101110011011010001010010011000100001011110010000100011110011111001010101211122122221221112212111211211222111121122221212211221122111221221112221111111111111111111", "positions_angstrom": [[7.886, 2.468, 10.145], [5.072, 6.774, 6.618], [3.74, 7.645, 10.132], [7.337, 5.088, 10.934], [6.989, 7.022, 15.935], [7.881, 7.636, 6.281], [1.552, 8.604, 6.624], [5.887, 8.997, 10.665], [3.114, 6.166, 9.769], [4.148, 9.952, 6.456], [6.976, 8.44, 15.093], [1.845, 3.037, 13.934], [2.979, 3.093, 6.526], [3.167, 2.499, 11.761], [3.766, 5.393, 8.348], [9.77, 1.144, 8.713], [4.413, 2.364, 6.757], [4.284, 9.048, 10.854], [8.202, 1.289, 9.117], [3.416, 5.016, 10.86], [1.189, 4.68, 8.108], [5.832, 3.13, 6.449], [0.867, 1.273, 12.06], [2.469, 7.542, 7.488], [9.342, 5.638, 5.56], [9.819, 6.266, 13.938], [2.177, 1.853, 12.89], [9.357, 4.074, 6.007], [6.7, 7.83, 8.473], [0.802, 9.751, 7.487], [1.495, 6.417, 9.766], [0.252, 5.694, 8.968], [4.373, 0.968, 5.909], [9.897, 6.681, 7.968], [2.63, 5.498, 6.025], [8.191, 7.644, 10.495], [3.447, 0.871, 8.91], [8.761, 1.593, 14.768], [0.536, 9.937, 10.131], [5.472, 3.269, 10.712], [9.218, 6.351, 12.45], [7.42, 2.819, 6.729], [1.883, 1.278, 8.727], [2.932, 8.81, 14.65], [0.444, 3.66, 5.919], [4.423, 2.023, 8.346], [1.805, 4.212, 6.651], [0.62, 0.262, 8.727], [7.15, 0.361, 12.79], [3.784, 10.035, 8.049], [9.432, 7.019, 6.428], [6.34, 7.835, 6.895], [3.998, 9.051, 12.439], [9.687, 5.318, 10.097], [7.176, 8.709, 9.763], [8.836, 3.366, 16.899], [8.34, 2.939, 5.321], [7.462, 1.465, 7.662], [5.427, 8.95, 15.134], [3.698, 0.048, 10.348], [4.162, 3.759, 11.528], [8.578, 6.13, 10.978], [4.84, 5.425, 14.022], [3.541, 6.37, 7.074], [8.438, 3.956, 7.405], [7.82, 10.21, 9.54], [2.795, 9.296, 5.751], [7.034, 3.49, 11.114], [5.598, 9.187, 6.331], [1.313, 9.175, 12.563], [0.24, 7.899, 5.884], [0.429, 10.26, 11.698], [7.395, 3.426, 20.331], [3.316, 8.833, 18.687], [2.14, 6.825, 18.091], [0.834, 5.052, 18.597], [7.395, 10.427, 20.332], [3.557, 1.672, 20.828], [2.707, 0.594, 13.77], [0.891, 6.921, 21.924], [7.439, 1.674, 22.289], [9.923, 6.923, 20.53], [9.922, 3.423, 20.532], [7.382, 3.534, 18.26], [2.186, 5.172, 22.3], [0.892, 3.421, 21.924], [0.998, 8.65, 17.797], [3.176, 10.563, 16.56], [0.731, 10.417, 15.614], [7.438, 5.173, 22.287], [6.146, 3.42, 21.918], [3.91, 6.965, 17.028], [8.809, 5.172, 20.816], [2.01, 3.334, 18.224], [4.626, 4.98, 16.929], [7.511, 10.31, 18.145], [-0.255, 1.671, 22.344], [3.396, 5.054, 18.625], [10.164, 7.826, 14.473], [4.999, 1.67, 22.35], [6.274, 5.424, 17.987], [7.889, 9.336, 16.115], [0.892, 10.42, 21.924], [-0.255, 5.172, 22.346], [2.145, 6.925, 20.342], [5.675, 0.28, 17.388], [10.019, 5.106, 17.083], [8.642, 5.196, 18.696], [4.599, 1.691, 16.475], [9.921, 10.421, 20.533], [3.542, 5.256, 15.014], [3.3, 1.651, 18.697], [4.67, 10.421, 20.537], [6.146, 6.92, 21.917], [2.186, 1.675, 22.301], [4.998, 8.67, 22.349], [4.587, 8.912, 17.037], [8.809, 1.672, 20.816], [9.552, 9.709, 12.442], [2.144, 3.426, 20.341], [7.396, 6.925, 20.331], [7.561, 7.02, 18.11], [0.737, 3.545, 16.281], [2.186, 8.674, 22.298], [3.558, 8.671, 20.827], [8.664, 8.703, 18.734], [9.966, 8.915, 16.47], [4.999, 5.171, 22.349], [7.438, 8.673, 22.286], [3.26, 3.346, 16.587], [1.958, 10.501, 18.258], [10.068, 1.72, 16.198], [-0.256, 8.67, 22.346], [4.67, 3.421, 20.537], [5.635, 1.772, 14.86], [6.146, 10.42, 21.918], [8.809, 8.671, 20.816], [1.367, 6.014, 16.394], [8.0, 1.683, 18.76], [9.361, 7.01, 17.032], [4.67, 6.92, 20.535], [3.557, 5.171, 20.828], [2.144, 10.427, 20.342], [5.65, 3.116, 17.396], [2.32, 10.179, 15.173], [2.737, 9.509, 13.228], [7.604, 8.399, 13.645], [7.19, 1.749, 13.825], [1.808, 4.542, 15.003], [9.385, 10.708, 17.303], [7.359, 3.15, 12.648], [4.343, 8.312, 13.939], [5.992, 4.92, 15.106], [8.016, 9.628, 12.851], [0.718, 5.456, 13.886], [6.16, 8.48, 18.163], [7.322, 5.705, 15.211], [4.963, 6.914, 13.572], [8.831, 5.454, 14.945], [4.716, 4.259, 12.946], [0.01, 8.763, 13.311], [0.833, 1.676, 18.041]]}, "run_times": ["melt and quench of 2 cells with the learned potential PET-MAD, 64 runs (162 atoms): 3,351 to 7,059 s each on 4 vCPUs (AMD EPYC).", "r²SCAN relaxation, 128 runs (162 atoms): 124 to 1,234 s each on 16 vCPUs (AMD EPYC, Intel Xeon).", "HSE06 single point, 4 runs (162 atoms): 381 to 1,154 s each on 16 vCPUs (AMD EPYC, Intel Xeon)."]}